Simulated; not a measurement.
{"formula": "Sr2TaO3N", "space_group": "Immm", "property": "refractive index and optical absorption", "method": {"name": "r²SCAN by independent particles, moved to HSE06's gap, without excitons, local fields, phonons or spin–orbit coupling", "program": "dft", "known_error": "In our tests on 54 crystals with direct gaps over 1.2 eV, it missed the refractive index measured below the gap by 3% on average, while Abbe numbers were about a quarter too high, and absorption near the edge was often only half the measured."}, "notes": ["The onsets share the error of HSE06's gap. In our tests on 150 semiconductors to which it gave 1 to 4 eV, HSE06 missed the measured gap by 0.3 eV on average, and was up to about 1 eV too narrow in ionic ones."], "caution": "Some of these results are doubtful; see the notes after them.", "values": {"refractive_index_at_long_wavelengths": 2.22, "electronic_permittivity": 4.92, "refractive_index_at_589_nm": 2.33, "refractive_index_at_589_nm_by_polarisation": {"along a": 2.11, "along b": 2.68, "along c": 2.16}, "birefringence_at_long_wavelengths": 0.345, "birefringence_at_589_nm": 0.576, "abbe_number": null, "onset_of_direct_absorption_at_1_per_μm_eV": 1.87, "onset_above_band_gap_eV": 0.03, "onset_of_direct_absorption_at_10_per_μm_eV": 4.05, "direct_absorption_at_589_nm_per_μm": 1.7, "efficiency_of_an_ideal_solar_cell_0.5_μm_thick_by_direct_absorption_percent": 21.0}, "structure": {"cell": {"a": 4.004, "b": 4.054, "c": 12.662}, "sites": [["Sr", "4i", 0, 0, 0.3547], ["Ta", "2a", 0, 0, 0], ["O", "2b", 0, 0.5, 0.5], ["O", "4i", 0, 0, 0.1605], ["N", "2d", 0.5, 0, 0.5]], "relaxed_in": "r²SCAN", "starting_structure": "a calculated one from the Materials Project"}, "ground_state": {"method": "r²SCAN", "program": "dft", "energy_above_hull_meV_per_atom": 46, "magnetic_order": "none"}, "notes_on_the_results": {"notes": ["Every transition is moved up by 0.77 eV, which makes the least direct gap 1.84 eV, as in HSE06. That is also its band gap.", "The transition across r²SCAN's least direct gap, at Γ, is weak: its Kane energy 2|p|²/m is 0.39 eV, as a mean over polarisations (1.2 along a, 0.00 along b and 0.00 along c). The first transition at that point whose mean Kane energy is 1 eV or more lies 0.98 eV higher.", "Some polarisation reaches 1 per μm at 1.84 eV, and at 3.22 eV all of them do, a spread of 1.38 eV. By axis, it is first reached at 1.84 eV along a, 2.41 eV along b and 3.22 eV along c.", "Up to 9 eV, the mean ε₂, smoothed by 0.1 eV, has peaks of 0.39 at 2.0 eV, 1.5 at 3.0 eV, 4.6 at 4.8 eV and 5.5 at 6.1 eV.", "Light of 589 nm lies above the direct gap, so the index there is the real part of a complex one, which we haven't tested and which can change fast with the wavelength. The mean index rises by 0.0033 from 656 to 486 nm, for an Abbe number of 402.1, which doesn't count, since the crystal absorbs at or near those wavelengths.", "Sunlight (AM1.5G) offers 18.6 mA/cm² above the band gap of 1.84 eV, of which a film 500 nm thick on a mirror, with no reflection at its front, absorbs 14.9. With only the radiative loss of a perfect absorber with that gap, a film's efficiency would be 21.0%.", "The remaining notes are on the crystal's structure and ground state.", "The crystal lies 46 meV per atom above another structure of this formula, one from OQMD in space group Cmcm.", "At its size, the gap in r²SCAN is typically 20 to 40% too narrow, by our tests, and can be under half the real one."]}, "run_times": {"this_property": ["HSE06 single point with band energies (7 atoms, 147 k-points, bands at 2 k-points): 20 s on 16 vCPUs (Intel Xeon).", "r²SCAN single point with independent-particle optics (7 atoms, 147 k-points, 66 bands, k·p interpolation between the k-points): 26 s on 4 vCPUs (AMD EPYC).", "r²SCAN single point with independent-particle optics (7 atoms, 147 k-points, 1 k-point for the optics, 25 empty bands): 8 s on 4 vCPUs (AMD EPYC).", "Together these used 7.6 vCPU-minutes."]}}